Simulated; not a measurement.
{"material": "amorphous SiO₂/largely crystalline HfO₂ with an oxide layer of 50% Mo and 50% Ta", "family": "dipole layers between amorphous silica and largely crystalline hafnia", "design": {"dopant": "Mo", "codopant": "Ta", "share": 50}, "added_cations_1e14_per_cm2": {"Mo": 3.63, "Ta": 3.63}, "method": "Learned potentials made this structure. NEP89 quenched the two films, and PET-MAD relaxed them, and then, with every mass set to 25 u, melted the middle of the stack at 5000 K, held it at 3200 K for 4.5 ps, cooled it to 1400 K in 9 ps and then to 100 K, and relaxed it. r²SCAN at 500 eV (PAW, Γ point, dipole correction) then relaxed it for up to 12 steps, towards 0.12 eV/Å. Atoms tagged 0 stayed where the potentials put them, and those tagged 2 moved as one body. The undoped stacks' and crystalline oxides' values were calculated beforehand in the DFT code, with the same PAW files. A threshold shift is the vacuum step of a blank, which is the same stack with a layer of HfO₂, less this stack's.", "check_against_measurements": "This method missed its check: for six elements, differences between mean shifts were 0.32 V off, where 0.25 was allowed and predicting no change gives 0.44. That supports a large change's direction, and not its size. The other quantities are unchecked. No measured shift was compared for Mo.", "limits": "There is no silicon channel, gate metal or fixed charge, and the layer was put at the interface by hand. The potentials have no explicit long-range electrostatics. PET-MAD's energies favour large dipoles more than r²SCAN's do, so it probably exaggerates differences between layers. The slab's free faces can set its gap. The melt's height is fixed by an assumed volume for each oxide, which the added thickness mostly repeats.", "note": "This is one small glass. Its step scatters from glass to glass by 0.6 to 1.2 V, depending on the layer, so only the mean of many is a prediction. A state's shares are as the DFT code divides it among the atoms, and another division would give other shares.", "zero_of_the_shifts": "The blank only adds HfO₂ to HfO₂, which should shift nothing, yet its vacuum step lies 0.26 ± 0.05 V from that of the stack with no layer, for an unknown cause. So the zero of these shifts is unsure by about that much, and those from the blank were mostly more negative than the measured ones.", "threshold_shift_of_all_cells_V": {"mean": -0.344, "standard_error": 0.074, "cells": 125, "mean_from_the_stack_with_no_layer": -0.078}, "r2SCAN": {"vacuum_step_hafnia_less_silica_eV": -2.053, "slab_gap_eV": 2.725, "highest_filled_state_shares": {"Si": 0.0, "O": 0.96, "Hf": 0.03, "Mo": 0.01, "Ta": 0.01}, "lowest_empty_state_shares": {"Si": 0.0, "O": 0.36, "Hf": 0.06, "Mo": 0.58, "Ta": 0.0}, "threshold_shift_V": 0.805, "largest_force_left_eV_per_angstrom": 0.217, "dopants": {"Mo": {"effective_coordination_number": 4.08, "oxygen_bond_angstrom": 1.793, "share_of_its_oxygens_on_Si": 0.06, "share_of_its_oxygens_on_Hf": 0.53}, "Ta": {"effective_coordination_number": 4.82, "oxygen_bond_angstrom": 1.92, "share_of_its_oxygens_on_Si": 0.11, "share_of_its_oxygens_on_Hf": 0.68}}, "Si_O_Si_bridges": 45, "oxygens_on_one_Si": 6, "O_O_bonds": 0}, "structure_from_the_learned_potentials": {"cell_angstrom": [10.5, 10.5, 30.0], "elements": "Si O O O O O O Si O Si O O Si O Si Si O O O O O O O Si O Si Si Si O Si O O Si O Si O O O Si Si O O O O O O Si Si O O O O O O Si Si O O O O O Si Si O O O O Si O Si O Si Hf O O Hf O O Hf Hf Hf O O Hf O O Hf O O O O O O Hf Hf O O Hf O O O O O O O O Hf O O Hf O O Hf Hf O O Hf O O O O O O Hf O Hf O O O Hf O O O Hf Hf Hf Hf O O O O O Hf Hf O O O Mo O O Mo O Mo O O O O Ta O O O O O O O O Ta Ta Ta O O O Mo O", "tags": "111010101010111010011001010101100011111010010110000111001101001101000001211112221112221121212212111211121112221221221211222121111212212121212222111111111111111111111111111111", "positions_angstrom": [[6.047, 4.07, 11.607], [2.609, 9.047, 11.591], [0.09, 5.453, 12.823], [4.388, 4.452, 5.947], [2.724, 4.165, 17.653], [7.135, 4.186, 5.88], [1.141, 0.666, 12.37], [8.097, 5.47, 6.256], [4.759, 3.283, 10.998], [2.338, 1.19, 5.692], [6.472, 1.168, 9.697], [5.652, 2.505, 7.325], [5.406, 7.86, 9.524], [6.926, 7.32, 9.952], [10.026, 3.334, 9.859], [0.326, 8.301, 8.317], [7.995, 9.553, 10.687], [5.387, 7.601, 7.925], [7.51, 8.94, 6.858], [10.05, 2.498, 11.263], [7.971, 3.577, 17.328], [2.685, 3.723, 7.66], [7.8, 0.941, 7.449], [0.836, 2.245, 12.211], [9.202, 10.196, 5.303], [3.515, 2.272, 11.072], [0.176, 9.542, 5.634], [0.01, 6.075, 11.335], [9.549, 5.746, 5.555], [2.56, 10.355, 12.53], [9.245, 7.122, 11.344], [5.148, 8.707, 5.663], [6.307, 1.23, 8.096], [0.181, 9.492, 7.249], [2.46, 7.894, 10.479], [1.038, 5.008, 15.257], [9.417, 8.17, 9.07], [3.951, 7.307, 10.081], [7.479, 4.572, 8.942], [5.132, 10.328, 5.919], [8.516, 3.276, 9.207], [1.743, 5.409, 5.719], [5.978, 4.854, 8.161], [0.593, 2.952, 13.647], [0.517, 6.892, 7.526], [3.274, 1.815, 9.524], [0.118, 4.442, 14.054], [0.481, 6.482, 5.952], [0.49, 7.967, 5.167], [2.345, 2.781, 5.234], [3.814, 0.568, 5.374], [5.419, 9.376, 10.087], [1.647, 8.542, 9.22], [10.267, 4.911, 10.236], [2.765, 4.144, 6.089], [6.256, 7.944, 6.594], [6.946, 4.78, 10.474], [3.691, 0.925, 11.974], [8.501, 5.274, 7.831], [2.153, 2.993, 11.581], [6.557, 0.323, 5.257], [7.849, 10.387, 6.187], [6.57, 10.348, 10.69], [1.465, 6.74, 11.047], [1.267, 0.123, 5.062], [0.756, 2.718, 8.995], [5.297, 0.058, 7.545], [2.272, 2.344, 8.405], [1.971, 1.234, 7.275], [5.749, 4.013, 6.771], [7.004, 6.656, 5.976], [8.376, 8.027, 10.293], [10.022, 2.252, 24.503], [9.922, 0.402, 20.915], [10.382, 4.716, 17.807], [3.335, 0.354, 19.267], [7.492, 2.34, 19.565], [3.624, 4.0, 24.929], [2.182, 7.499, 23.408], [4.772, 5.749, 24.496], [5.85, 5.759, 20.797], [1.796, 1.0, 17.735], [0.731, 9.773, 15.963], [10.02, 5.751, 24.511], [6.022, 5.75, 22.911], [6.064, 0.499, 24.877], [5.973, 2.214, 20.844], [2.057, 4.327, 21.243], [8.872, 7.502, 24.938], [6.197, 8.604, 16.729], [8.876, 0.508, 24.937], [3.82, 5.027, 15.2], [8.873, 4.0, 24.933], [4.771, 9.246, 24.501], [8.393, 0.54, 19.432], [0.772, 9.244, 22.926], [4.177, 7.772, 14.923], [6.225, 1.516, 13.659], [7.404, 0.493, 17.597], [0.815, 4.003, 24.876], [4.582, 9.069, 19.272], [10.169, 3.823, 20.819], [2.005, 9.18, 19.314], [3.3, 9.248, 23.114], [7.134, 7.412, 21.3], [7.499, 9.099, 19.479], [0.376, 5.799, 20.844], [8.551, 2.252, 23.114], [0.816, 0.501, 24.876], [7.437, 7.501, 23.404], [6.352, 5.923, 15.221], [3.624, 7.499, 24.928], [10.023, 9.25, 24.513], [3.239, 7.539, 19.743], [8.55, 9.253, 23.127], [3.296, 5.75, 23.112], [2.644, 8.864, 15.751], [0.778, 2.25, 22.92], [7.985, 1.39, 14.553], [1.976, 0.428, 21.241], [0.77, 5.754, 22.924], [3.302, 2.248, 23.119], [6.065, 4.006, 24.876], [0.669, 2.067, 20.751], [3.624, 0.497, 24.932], [0.663, 9.293, 20.818], [9.935, 10.002, 18.392], [1.725, 5.896, 19.272], [4.694, 0.565, 20.846], [7.438, 0.502, 23.409], [1.851, 7.489, 21.299], [8.549, 5.752, 23.123], [6.064, 7.496, 24.872], [5.875, 9.191, 20.845], [7.435, 4.002, 23.404], [8.93, 3.79, 19.036], [4.771, 2.249, 24.508], [4.247, 5.804, 19.355], [6.025, 2.256, 22.925], [4.668, 3.704, 20.44], [0.814, 7.502, 24.886], [6.025, 9.245, 22.919], [2.186, 3.999, 23.403], [2.187, 0.498, 23.405], [2.433, 2.345, 19.661], [7.198, 0.427, 21.236], [1.994, 7.196, 16.836], [8.271, 7.35, 19.261], [4.873, 1.258, 18.314], [9.879, 7.764, 20.462], [0.254, 0.505, 17.142], [7.024, 4.107, 21.311], [5.944, 7.655, 15.187], [4.609, 7.488, 21.21], [5.384, 5.184, 12.684], [5.478, 0.627, 15.364], [8.947, 7.448, 17.731], [3.032, 4.205, 19.579], [9.93, 1.854, 16.27], [3.678, 9.833, 17.046], [6.309, 0.269, 12.196], [9.05, 5.671, 19.88], [9.124, 4.272, 14.68], [6.428, 3.323, 15.263], [6.882, 3.083, 12.544], [9.994, 2.02, 18.982], [1.424, 5.39, 17.06], [5.662, 0.028, 17.056], [8.305, 2.901, 15.632], [4.464, 2.83, 13.798], [6.823, 6.28, 19.03], [6.77, 8.384, 13.907], [5.128, 4.378, 14.365], [2.748, 9.908, 14.052]]}, "structure_after_r2SCAN": {"cell_angstrom": [10.5, 10.5, 30.0], "elements": "Si O O O O O O Si O Si O O Si O Si Si O O O O O O O Si O Si Si Si O Si O O Si O Si O O O Si Si O O O O O O Si Si O O O O O O Si Si O O O O O Si Si O O O O Si O Si O Si Hf O O Hf O O Hf Hf Hf O O Hf O O Hf O O O O O O Hf Hf O O Hf O O O O O O O O Hf O O Hf O O Hf Hf O O Hf O O O O O O Hf O Hf O O O Hf O O O Hf Hf Hf Hf O O O O O Hf Hf O O O Mo O O Mo O Mo O O O O Ta O O O O O O O O Ta Ta Ta O O O Mo O", "tags": "111010101010111010011001010101100011111010010110000111001101001101000001211112221112221121212212111211121112221221221211222121111212212121212222111111111111111111111111111111", "positions_angstrom": [[6.088, 4.112, 11.671], [2.678, 9.024, 11.568], [0.206, 5.414, 12.765], [4.388, 4.452, 5.947], [3.248, 4.647, 17.9], [7.135, 4.186, 5.88], [1.172, 0.617, 12.223], [8.097, 5.47, 6.256], [4.777, 3.335, 11.098], [2.338, 1.19, 5.692], [6.477, 1.152, 9.703], [5.652, 2.505, 7.325], [5.427, 7.874, 9.525], [6.951, 7.324, 9.936], [10.008, 3.32, 9.817], [0.326, 8.301, 8.317], [7.999, 9.542, 10.757], [5.387, 7.601, 7.925], [7.51, 8.94, 6.858], [10.029, 2.453, 11.199], [8.372, 3.931, 17.413], [2.685, 3.723, 7.66], [7.8, 0.941, 7.449], [0.826, 2.188, 12.119], [9.202, 10.196, 5.303], [3.539, 2.315, 11.062], [0.176, 9.542, 5.634], [0.039, 6.057, 11.29], [9.549, 5.746, 5.555], [2.614, 10.371, 12.443], [9.261, 7.088, 11.344], [5.148, 8.707, 5.663], [6.307, 1.23, 8.096], [0.181, 9.492, 7.249], [2.484, 7.894, 10.436], [1.39, 4.783, 15.06], [9.434, 8.196, 9.098], [3.971, 7.299, 10.054], [7.47, 4.582, 8.943], [5.132, 10.328, 5.919], [8.487, 3.273, 9.192], [1.743, 5.409, 5.719], [5.978, 4.854, 8.161], [0.536, 2.843, 13.567], [0.517, 6.892, 7.526], [3.324, 1.876, 9.508], [0.267, 4.379, 13.97], [0.481, 6.482, 5.952], [0.49, 7.967, 5.167], [2.345, 2.781, 5.234], [3.814, 0.568, 5.374], [5.448, 9.366, 10.164], [1.666, 8.562, 9.195], [10.261, 4.891, 10.205], [2.765, 4.144, 6.089], [6.256, 7.944, 6.594], [6.945, 4.796, 10.486], [3.734, 0.96, 11.932], [8.501, 5.274, 7.831], [2.145, 2.991, 11.556], [6.557, 0.323, 5.257], [7.849, 10.387, 6.187], [6.588, 10.372, 10.748], [1.475, 6.743, 10.984], [1.267, 0.123, 5.062], [0.753, 2.706, 8.975], [5.297, 0.058, 7.545], [2.272, 2.344, 8.405], [1.971, 1.234, 7.275], [5.749, 4.013, 6.771], [7.004, 6.656, 5.976], [8.393, 8.029, 10.316], [10.33, 2.856, 24.786], [10.237, 0.95, 21.116], [10.973, 5.032, 17.739], [3.6, 1.0, 19.56], [7.904, 2.974, 19.778], [3.932, 4.604, 25.212], [2.49, 8.103, 23.69], [5.081, 6.352, 24.778], [6.204, 6.374, 21.083], [2.128, 1.409, 17.862], [1.067, 10.036, 16.168], [10.328, 6.355, 24.794], [6.33, 6.354, 23.193], [6.372, 1.102, 25.16], [6.424, 2.872, 21.122], [2.399, 4.854, 21.53], [9.181, 8.106, 25.221], [6.458, 8.76, 16.829], [9.184, 1.112, 25.22], [3.96, 5.157, 15.371], [9.182, 4.603, 25.216], [5.079, 9.85, 24.784], [8.697, 1.115, 19.592], [1.08, 9.848, 23.209], [4.497, 8.02, 14.872], [6.433, 1.595, 13.766], [7.421, 0.808, 17.975], [1.123, 4.606, 25.158], [4.978, 9.667, 19.443], [10.497, 4.384, 20.99], [2.355, 9.786, 19.619], [3.608, 9.852, 23.396], [7.476, 7.975, 21.582], [7.93, 9.647, 19.847], [0.758, 6.344, 21.068], [8.86, 2.856, 23.396], [1.124, 1.105, 25.159], [7.746, 8.105, 23.687], [6.516, 6.083, 15.224], [3.932, 8.103, 25.211], [10.331, 9.854, 24.796], [3.591, 8.138, 20.032], [8.859, 9.857, 23.409], [3.604, 6.353, 23.395], [2.861, 9.0, 15.674], [1.087, 2.854, 23.203], [8.201, 1.571, 14.648], [2.287, 1.017, 21.55], [1.078, 6.358, 23.207], [3.611, 2.852, 23.402], [6.373, 4.61, 25.159], [0.971, 2.639, 20.999], [3.933, 1.101, 25.215], [0.983, 9.86, 21.118], [10.207, 10.503, 18.571], [2.137, 6.466, 19.596], [5.099, 1.236, 20.948], [7.746, 1.106, 23.692], [2.202, 8.093, 21.59], [8.858, 6.356, 23.406], [6.372, 8.1, 25.155], [6.238, 9.826, 21.074], [7.743, 4.606, 23.687], [9.443, 4.304, 19.02], [5.079, 2.853, 24.791], [4.614, 6.399, 19.7], [6.333, 2.86, 23.208], [5.014, 4.198, 20.59], [1.122, 8.105, 25.168], [6.333, 9.849, 23.202], [2.494, 4.603, 23.686], [2.496, 1.102, 23.688], [2.689, 2.914, 19.877], [7.542, 1.057, 21.494], [2.151, 7.256, 16.524], [8.654, 7.898, 19.518], [4.832, 1.583, 18.151], [10.226, 8.29, 20.758], [0.611, 0.831, 17.274], [7.341, 4.726, 21.614], [6.233, 7.857, 15.263], [4.958, 8.168, 21.476], [5.471, 5.226, 12.78], [5.744, 0.718, 15.506], [9.194, 8.103, 17.95], [3.373, 4.803, 19.81], [10.144, 2.079, 16.395], [3.93, 9.776, 17.031], [6.374, 0.377, 12.251], [9.592, 6.206, 19.821], [9.325, 4.412, 14.726], [6.632, 3.52, 15.419], [6.974, 3.159, 12.601], [10.379, 2.522, 19.168], [1.951, 5.435, 16.736], [5.754, 0.182, 17.244], [8.503, 3.096, 15.736], [4.67, 2.936, 14.0], [7.201, 6.83, 19.328], [7.153, 8.597, 14.055], [5.297, 4.516, 14.51], [2.822, 10.018, 13.985]]}, "run_times": ["melt and quench of 2 cells with the learned potential PET-MAD, 64 runs (174 atoms): 3,138 to 5,772 s each on 4 vCPUs (AMD EPYC, Intel Xeon).", "r²SCAN relaxation, 128 runs (174 atoms): 139 to 947 s each on 16 vCPUs (AMD EPYC, Intel Xeon).", "HSE06 single point, 4 runs (174 atoms): 534 to 1,585 s each on 16 vCPUs (AMD EPYC, Intel Xeon)."]}